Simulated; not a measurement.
{"formula": "Sn", "space_group": "I4_1/amd", "property": "dilute substitutional solute", "of": {"solute": "Pd"}, "method": {"name": "r²SCAN supercell, relaxed in a fixed cell and corrected for its strain", "program": "dft", "known_error": "In pure non-magnetic metals, plain r²SCAN missed 22 measured heats of solution by 0.13 eV on average and up to 0.5, 32 changes of volume by 0.6 Å³ and up to 3.8, with transition metals' the worst, and 18 bindings with a vacancy by 0.07 eV and up to 0.2, and all three heats at saturation were 0.3 to 0.7 eV too high."}, "notes": ["One atom of Pd took the place of one of Sn in a supercell of 48 atoms that repeats every 11.8 Å, and the atoms were relaxed in the fixed cell.", "No site between the atoms was calculated. Each relaxation kept its starting symmetry, so a lower form with less would have been missed. Zero-point motion and the entropy of vibrations are left out.", "The values leave out spin–orbit coupling.", "The remaining notes are on the crystal's structure and ground state.", "A real form can lie above another if it is made at high pressure or temperature. DFT can also misrank two forms, as r²SCAN puts rutile above anatase, and hcp Co above bcc.", "r²SCAN puts grey tin, the reference for Sn, about 0.1 eV per atom too far below white tin, the metal (against the real difference in Mehl et al., arXiv:2010.07168). So a metal's formation energy can be about 0.1 eV too high for each Sn atom, as our fit to measured intermetallics also finds, with a wide scatter. That changes its energy above the hull only where elemental Sn is a competing phase."], "caution": "The crystal's structure or ground state is in some doubt; see the notes after the results.", "values": {"replaces": "Sn", "heat_of_solution_from_its_element_eV": -0.46, "the_same_with_the_replaced_atom_put_in_its_reference_form_eV": -0.59, "heat_of_solution_at_saturation_eV": null, "change_of_volume_Å3_per_solute_atom": -14.9, "strongest_binding_with_a_neighbouring_vacancy_eV": -0.17}, "structure": {"origin_choice": 2, "cell": {"a": 5.881, "c": 3.19}, "sites": [["Sn", "4a", 0, 0.75, 0.125]], "relaxed_in": "r²SCAN", "starting_structure": "a measured one from the Crystallography Open Database"}, "ground_state": {"method": "r²SCAN", "program": "dft", "energy_above_hull_meV_per_atom": 126, "magnetic_order": "none"}, "notes_on_the_results": {"notes": ["Its heat of solution is −0.59 eV, counted from fcc Pd (space group Fm-3m, ferromagnetic in r²SCAN, unlike the real metal; the moments lower it by about 10 meV per atom). At saturation the heat is 0.43 eV, with a chemical potential, counted from the element at 0 K, of −1.01 eV for Pd, in equilibrium with solid PdSn₂ (structure by analogy). That heat depends on how stable solid PdSn₂ really is, for which only a predicted structure was used. The higher that is, the less dissolves. The heats in these notes put the replaced atom in its element's reference form, which by this method lies 126 meV per atom below the host. That lowers them by as much, or by more where a compound sets one. The heat at saturation isn't settled for this form of the host, and is only for information.", "Relaxing moves the nearest atoms: 6 Sn by 0.26 to 0.38 Å inwards. By the cell's stress and the host's bulk modulus, each atom of Pd would shrink the crystal by 14.9 Å³, or 54% of a mean atom's volume. For the fixed cell's strain, 0.02 eV has been taken off its energy there. The Pd has next to no moment.", "Its binding energy with a vacancy of Sn at 3.05 Å is −0.17 eV, so they repel. There the Pd moves 0.52 Å away from the empty site. With other neighbours it is −0.30 eV for Sn at 3.19 Å. Each is counted from the solute and the vacancy in cells of their own, with every cell corrected for its strain.", "The remaining notes are on the crystal's structure and ground state.", "Another structure of this formula, a measured one (COD 9008568) in space group Fd-3m, lies 126 meV per atom below the crystal."]}, "run_times": {"this_property": ["Choice of a supercell: 3 s on 16 vCPUs (Intel Xeon).", "r²SCAN single point, 3 runs (2 atoms, 3,000 k-points): 8 s each on 4 vCPUs (AMD EPYC), summing to 24 s.", "r²SCAN single point, 7 runs: from 38 s (48 atoms, 16 k-points, spin-polarised) to 2.8 min (47 atoms, 5×5×5 k-mesh) on 16 vCPUs (AMD EPYC), summing to 11 min.", "r²SCAN relaxation in a fixed cell, 8 runs (16 k-points): from 32 s (48 atoms, 4 steps) to 2.3 min (47 atoms, 14 steps) on 16 vCPUs (AMD EPYC), summing to 7.2 min.", "Together these used 4.8 vCPU-hours.", "Its runs, timed or not, include those on the perfect crystal, but not any shared ones behind its elements' energies and its competing phases."]}}